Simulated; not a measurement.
{"formula": "NaCoGaF6", "space_group": "P-31c", "property": "band gap", "method": {"name": "HSE06, without phonons or spin–orbit coupling", "program": "dft", "known_error": "In our tests on 44 magnetic insulators of 3d metals, HSE06 missed the measured gap, mostly an edge of absorption, by 0.7 eV on average, and was usually too wide."}, "notes": ["The least direct gap is taken within one spin.", "Excitations within a partly filled d shell can absorb light far below this gap.", "The remaining notes are on the crystal's structure and ground state.", "r²SCAN+U can choose the wrong magnetic order, or give one to a crystal that really has none."], "caution": "The crystal's structure or ground state is in some doubt; see the notes after the results.", "values": {"band_gap_eV": 5.1, "gap_type": "indirect", "valence_top_at": "M", "conduction_bottom_at": "Γ", "least_direct_gap_eV": 5.14, "least_direct_gap_at": "Γ", "sizes_of_the_largest_moments_within_atomic_spheres_μB": {"Co": 2.66}}, "structure": {"cell": {"a": 5.223, "c": 9.544}, "sites": [["Na", "2b", 0, 0, 0], ["Co", "2c", "1/3", "2/3", 0.25], ["Ga", "2d", "2/3", "1/3", 0.25], ["F", "12i", 0.0215, 0.3699, 0.6413]], "relaxed_in": "r²SCAN+U (U = 2.3 eV on Co)", "starting_structure": "a calculated one from the Alexandria database"}, "ground_state": {"method": "r²SCAN+U", "program": "dft", "energy_above_hull_meV_per_atom": 4, "band_gap_eV": 4.04, "magnetic_order": "ferromagnetic", "kind_of_order_is_decided_in_this_method": false}, "notes_on_the_results": {"notes": ["Both edges belong to the minority spin.", "The remaining notes are on the crystal's structure and ground state.", "The magnetic order is undecided, since the lowest states are too close to rank with confidence."]}, "run_times": {"this_property": ["HSE06 single point (18 atoms, 32 k-points, spin-polarised): 37 s on 16 vCPUs (Intel Xeon)."]}}